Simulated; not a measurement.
{"formula": "SrZn2As2", "space_group": "P-3m1", "property": "Raman spectrum", "method": {"name": "harmonic modes at Γ, from force constants, Born charges and Raman tensors by perturbation theory in r²SCAN, with Placzek's formula for a powder's areas at 532 nm and 300 K, off resonance", "program": "The DFT code, with our own scripts for the modes, their symmetries and their areas", "known_error": "In our tests on 40 insulators, half of 110 measured Raman lines were met within 1.4%, and nine in ten within 7%; the line of largest area was the one that is measured strongest in 8 of 10 crystals (whose spectra we took from memory), and no efficiency was set against a measured one."}, "notes": ["Strongest means of largest area. Widths aren't calculated, and a narrow line may stand taller.", "Only a few kinds of bond are examined in naming a mode's motion, so it may also stretch others."], "caution": "Some of these results are doubtful; see the notes after them.", "values": {"lines_allowed_by_symmetry": 4, "strongest_line_cm-1": 123, "strongest_line_percent_of_area": 60, "strongest_line_efficiency_1e-9_per_cm_per_sr": 1400, "total_efficiency_1e-9_per_cm_per_sr": 2400, "lines": [{"frequency_cm-1": 66, "symmetry": "Eg", "area_percent_of_strongest": 52, "kinetic_energy_and_motion": "Zn 52%, As 48%"}, {"frequency_cm-1": 123, "symmetry": "A1g", "area_percent_of_strongest": 100, "kinetic_energy_and_motion": "Zn 93%"}, {"frequency_cm-1": 188, "symmetry": "A1g", "area_percent_of_strongest": 8, "kinetic_energy_and_motion": "As 93%"}, {"frequency_cm-1": 193, "symmetry": "Eg", "area_percent_of_strongest": 7, "kinetic_energy_and_motion": "As 52%, Zn 48%; stretches Zn–As"}], "optical_modes_by_where_symmetry_allows_them": {"Raman": "2A1g + 2Eg", "infrared": "2A2u + 2Eu"}, "mean_electronic_permittivity": 10.77}, "structure": {"cell": {"a": 4.214, "c": 7.271}, "sites": [["Sr", "1a", 0, 0, 0], ["Zn", "2d", "1/3", "2/3", 0.3713], ["As", "2d", "1/3", "2/3", 0.7278]], "relaxed_in": "r²SCAN", "starting_structure": "a calculated one from the Materials Project"}, "ground_state": {"method": "r²SCAN", "program": "dft", "energy_above_hull_meV_per_atom": 0, "magnetic_order": "none"}, "notes_on_the_results": {"notes": ["In the vibration at 123 cm⁻¹, with the largest move of an atom taken as 0.1 Å, the first-order changes of length include −0.04 to +0.07 Å for Zn–As (2.54 to 2.59 Å long, and changing most at 2.59) and +0.02 Å for Sr–As (3.14 Å long).", "With a least direct gap of only 0.72 eV in r²SCAN, the Raman strengths are rough, and in our test a gap of 1.2 eV gave ZnO the wrong strongest line. They grow fast as a gap narrows, so any error in the gap shows in them, and a laser of 2.33 eV that is near the real gap, or above it, gives other strengths, by resonance.", "A separate calculation of its harmonic spectrum, by frozen waves, found no imaginary mode at its own wavevectors.", "The remaining notes are on the crystal's structure and ground state.", "Learned potentials relaxed some other structures of this formula and put them higher, and DFT didn't calculate them, so one may still be lower.", "At its size, the gap in r²SCAN is typically 20 to 40% too narrow, by our tests, and can be under half the real one."]}, "run_times": {"this_property": ["r²SCAN DFPT Γ-point phonons, permittivity and Born charges with their ground state (5 atoms, 375 k-points, further k-points of its own for the field's response): 43 s on 16 vCPUs (AMD EPYC).", "r²SCAN DFPT Raman tensors and χ⁽²⁾ with their ground state (5 atoms, 144 k-points, 1,352-point k-mesh for the density and further k-points of its own for the field's response): 4.8 min on 16 vCPUs (AMD EPYC).", "Together these used 88 vCPU-minutes."]}}